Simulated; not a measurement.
{"formula": "MgMoO4", "space_group": "P2/c", "property": "relaxed structure and ground state", "method": {"name": "r²SCANh", "program": "dft", "in_general": "The crystal is relaxed with density functional theory in a plane-wave PAW code, using r²SCANh, a hybrid of r²SCAN with a tenth of exact exchange, with spin. DFT starts from a learned potential's guess (PET-MAD or PET-OMat) where that lies near the starting structure, and from the starting structure too where the guess goes far. A few collinear magnetic orders are tried wherever a moment survives, and the relaxation keeps the starting symmetry unless such an order lowers it. All this is at 0 K, for perfectly ordered crystals, without zero-point energy, spin–orbit coupling, a Hubbard U or long-range dispersion forces. Here r²SCAN relaxes each crystal first and searches its magnetic orders. r²SCANh then relaxes it again on a coarser k-mesh, and its energy is corrected to the usual mesh by the change that r²SCAN shows between the two. That leaves an error of about 2 meV per atom in an insulator, and up to 20 in a metal. Where both functionals give a crystal no moments and a gap of over 0.15 eV, and r²SCAN shows that the coarser mesh displaces its structure, that is corrected in the same way.", "caveats": ["This is the dense wolframite form. The usual form is in C2/m, and is calculated apart."]}, "structure": {"cell": {"a": 4.679, "b": 5.682, "c": 4.869, "beta": 89.98}, "sites": [["Mg", "2e", 0, 0.1775, 0.25], ["Mo", "2f", 0.5, 0.6897, 0.25], ["O", "4g", 0.2445, 0.1219, 0.5977], ["O", "4g", 0.2839, 0.3932, 0.0585]], "relaxed_in": "r²SCANh", "starting_structure": "a calculated one from the Materials Cloud three-dimensional crystals database, as copied in the data set Massive Atomic Diversity", "before_relaxation": {"space_group": "P2/c", "cell": {"a": 4.697, "b": 5.69, "c": 4.884, "beta": 90.06}, "sites": [["Mg", "2e", 0, 0.1768, 0.25], ["Mo", "2f", 0.5, 0.6878, 0.25], ["O", "4g", 0.2428, 0.1214, 0.599], ["O", "4g", 0.2844, 0.3942, 0.0609]]}}, "values": {"volume_Å3_per_atom": 10.79, "density_g_per_cm3": 4.73, "formation_energy_eV_per_atom": -2.463, "band_gap_eV": 3.79, "least_direct_gap_eV": 3.82, "magnetic_order": "none"}, "notes_on_the_results": {"notes": ["Relaxed MgMoO₄: space group P2/c, 12 atoms in the primitive cell, 10.79 Å³ per atom, 4.73 g/cm³", "Neighbours: Mg has 6 O (2 at 2.03, 2 at 2.07 and 2 at 2.18 Å) [MgO₆ octahedron, angles 77 to 106°]. Mo has 6 O (2 at 1.77, 2 at 1.87 and 2 at 2.17 Å) [MoO₆ octahedron, uneven bonds, angles 73 to 105°]. O1 has 1 Mo at 1.77 Å and 2 Mg at 2.07 and 2.18 Å. O2 has 2 Mo at 1.87 and 2.17 Å and 1 Mg at 2.03 Å. The shortest Mg–Mg distance is 3.16 Å, Mo–Mo 3.25 Å and Mg–Mo 3.46 Å.", "Formation energy: −2.463 eV per atom, from hcp Mg (space group P6_3/mmc), bcc Mo (space group Im-3m) and O₂ molecules.", "Magnetism: no moments.", "r²SCAN had relaxed the crystal to 10.88 Å³ per atom.", "Band gap (r²SCANh): 3.79 eV, indirect, from the zone-boundary point k = (0.5, 0, 0) to the zone-boundary point k = (0, 0.5, 0). The least direct gap is 3.82 eV, at the zone-boundary point k = (0, 0.5, 0). On this structure r²SCAN's gap is 2.98 eV, and its least direct gap is 3.03 eV. Here k is in the reciprocal axes of the conventional cell."]}, "run_times": {"this_calculation": ["r²SCAN single point, 4 runs (12 atoms): from 7 s (48 k-points) to 15 s (300 k-points) on 4 vCPUs, summing to 51 s.", "r²SCAN relaxation (12 atoms, 72 k-points, 5 steps): 14 s on 4 vCPUs (AMD EPYC).", "r²SCANh relaxation (12 atoms, 48 k-points, 6 steps): 30 s on 16 vCPUs (Intel Xeon).", "r²SCAN single point with band energies (12 atoms, 72 k-points, bands at 163 k-points): 5 s on 16 vCPUs (AMD EPYC).", "r²SCAN single point with band energies (12 atoms, 72 k-points, bands at 20 k-points): 10 s on 4 vCPUs (Intel Xeon).", "r²SCANh single point with band energies (12 atoms, 72 k-points, bands at 3 k-points): 10 s on 16 vCPUs (AMD EPYC).", "Together these used 17 vCPU-minutes."]}}